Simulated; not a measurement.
{"formula": "Np3Te4", "space_group": "I-43d", "property": "magnetic ground state among collinear orders", "method": {"name": "r²SCAN+rVV10", "program": "dft", "known_error": "On compounds of Ce, Yb and the actinides in our tests, it told rightly whether a magnet has a net moment or is an antiferromagnet in 29 of 41, and gave moments to 30 of 43 that have no magnetic order."}, "notes": ["The moments are spins alone, and a site's is that within a sphere whose radius is about 0.4 of its atom's shortest bond.", "The values with spin–orbit coupling rest on a further run, with no atom moved and the spins started along c. All the others leave it out. A small change in an actinide's spin doesn't show that the coupling matters little.", "The polarisation is averaged over about 0.1 eV.", "A partly filled 5f shell has several states in r²SCAN, and a calculation can end in one that is up to 0.1 eV per atom above the lowest, with another gap and another ranking of the magnetic orders. In our tests, r²SCAN's volumes for metals with moments on uranium, plutonium or americium ran from 6% too small to 15% too large.", "The moments on neptunium are the spins alone, without the orbital moment, which opposes the spin and is usually as large or larger. The real moments on neptunium, and their order, may be quite different, and in many such metals they vanish.", "The fillings of the 5f orbitals in these states weren't compared, so some of the difference between them may not be a coupling of the spins.", "r²SCAN+rVV10 can give a metal moments that are too large, or that the real one lacks, and can choose the wrong order."], "caution": "Some of these results are doubtful; see the notes after them.", "values": {"magnetic_order": "ferromagnetic", "kind_of_order_is_decided_in_this_method": true, "net_moment_μB_per_formula_unit": 13.0, "magnetisation_T": 0.72, "site_moments_μB": {"Np": 4.01, "Te": -0.07}, "spin_polarisation_at_fermi_level_percent": 99, "whole_band_gap_of_the_insulating_spin_eV": 1.9, "with_spin_orbit": {"sizes_of_spin_moments_μB": {"Np": 3.86}, "net_spin_moment_μB_per_formula_unit": 12.61}, "without_it_on_the_same_k_points": {"sizes_of_spin_moments_μB": {"Np": 4.01}, "net_spin_moment_μB_per_formula_unit": 13.0}, "list_of_orders_from_another_structure_or_filling": [{"order": "parallel spins", "energy_meV_per_magnetic_atom": 0}, {"order": "spins opposed in 2/3 of the Np–Np pairs at 4.38 Å, 2/3 at 4.40 Å, 1/3 at 6.44 Å and 2/3 at 6.50 Å", "energy_meV_per_magnetic_atom": 33}, {"order": "spins opposed in 2/3 of the Np–Np pairs at 4.38 Å, none at 4.40 Å, 2/3 at 6.44 Å and 1/3 at 6.50 Å", "energy_meV_per_magnetic_atom": 33}, {"order": "spins opposed in none of the Np–Np pairs at 4.38 Å, all at 4.40 Å, half at 6.44 Å and half at 6.50 Å", "energy_meV_per_magnetic_atom": 34}]}, "structure": {"cell": {"a": 9.446}, "sites": [["Np", "12a", 0.375, 0, 0.25], ["Te", "16c", 0.0749, 0.0749, 0.0749]], "relaxed_in": "r²SCAN+rVV10", "starting_structure": "a measured one from the Crystallography Open Database"}, "ground_state": {"method": "r²SCAN+rVV10", "program": "dft", "energy_above_hull_meV_per_atom": 0}, "notes_on_the_results": {"notes": ["By their coarse meshes of k-points, the list's energies can be several meV off.", "The runs in the list of orders had another structure, spin state or filling of the orbitals than the ground state, so their energies don't measure the coupling of its spins.", "The pairs that Te bridges at over 140° are Np–Te–Np at 6.47 Å (163°).", "This is the lowest state found from 22 collinear starts. The list's distances and energies, per Np, are from rougher runs with fewer k-points, on one structure close to the final one. With the two compared states relaxed and with the full k-points, the best other state (spins opposed in 2/3 of the pairs at 4.38 Å, none at 4.40 Å, 2/3 at 6.44 Å and 1/3 at 6.50 Å) lies 31 meV per Np higher. The list leaves out further states, from +43 up.", "Parallel spins gain 131 meV per Np on leaving the crystal's symmetry, under which the electrons share a degenerate level's orbitals equally. That comes from filling some of those orbitals rather than others, together with the distortion, and mostly from the filling if the atoms hardly move.", "Spin–orbit coupling, which the search of orders leaves out, splits an f shell's levels by itself, so the real crystal may gain nothing by distorting.", "A distortion to a lower symmetry strains the crystal by up to 0.3% and shifts atoms by up to 0.03 Å, which is averaged out in the structure that is given. Before that averaging, Np has 8 Te at 3.18 to 3.39 Å.", "It is a half-metal, with its gap in the minority spin. DFT can miss strong correlation in the 5f bands of neptunium, so the real states at the Fermi level may be quite different."]}}